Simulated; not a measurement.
{"film": "amorphous In–Ga–Zn oxide (In:Ga:Zn = 5:1:6)", "defect": "an oxygen vacancy", "method": "Plane-wave PAW DFT in VASP 6.6.1, with the potentials In_d, Ga_d_GW, Zn, O and H, at 450 eV, in a periodic amorphous cell of about 72 metal atoms, made self-consistent at the one k-point (¼, ¼, ¼). Each run begins with a rough one in PBEsol, which in a charged cell gives a BRMIX warning, as it starts from neutral atoms. Every run is a single point at a structure that r²SCAN relaxed in our DFT code, in a cell that a learned potential had quenched. A defect's structure is a minimum from a search about one site. It needn't be the lowest there, nor its charge the stable one. The cell has one defect for about 100 O, and a uniform background cancels any charge. Its O are matched to the perfect film's by the least movement, which also names any vacant site, and a distance from the defect is from the nearest of that site and its H. The O K edge is the absorption of X-rays by one O's 1s electron, in the dipole approximation, as the mean of three polarisations. The cell is made self-consistent, without spin, with a whole 1s electron or half of one taken from that O and from the cell, in the meta-GGA r²SCAN or LAK. With that density held, the empty levels are found at four special k-points. A line's energy is its level, plus the cost in total energy of the whole hole in the same functional, plus one constant for each method, which puts crystalline ZnO's highest peak at 537.6 eV, the median of seven published spectra, which span 1.1 eV. Lines are Gaussians, 1 eV wide at half height, and there are no vibrations or excitations of a second electron. Everything is for 528 to 548 eV. The edge is where the cross-section first reaches 0.25 Mb, the mean energy is weighted by it, and a peak is a maximum that stands out by 3% of the highest. An initial-state shift is the depth of r²SCAN's 1s level with no hole, less the mean in the perfect cell. For that, the levels of the half of the atoms that lie furthest from the defect are aligned with the perfect cell's. The O is the hydroxyl's, or at a vacancy the one within 4 Å whose level the vacancy changes most, up or down. It's compared with the O at the same site of the perfect film. A film's spectrum would be the mean over all its O. In, Ga and Zn count as bonded to O within 2.65, 2.35 and 2.5 Å, and to H within 2.45, 2.2 and 2.25, and H to O within 1.3.", "film's_making": "The film is modelled by 7 cubic, periodic and stoichiometric cells of 162 atoms, with no surface and no hydrogen of their own. A learned potential cooled each from a melt, at 10 K/ps from 1,900 to 700 K, at no pressure. 1 more of this film's cells was dropped for beginning to crystallise. r²SCAN relaxed the cells to zero pressure, though a cube keeps a shear stress of about 1 GPa, and aged them: it put a vacancy (neutral, and +2) or a proton at each O, or a hydride beside each metal atom, relaxed, undid that and relaxed again, and kept any form that was over 0.04 eV lower with no O–O or metal–metal bond. A wider search can still find lower ones. A sputtered or ALD film isn't made so, and its structure may differ.", "known_errors": "At three sites in r²SCAN with a whole hole, a 3×3×3 mesh in place of the four k-points changed the cross-section by 1% on average, and moved the edge and peaks by at most 0.1 eV, though a faint peak can come or go. No larger cell was tried, and no second code has repeated a spectrum.", "lab_check": "Six measured peaks of crystalline β-Ga₂O₃, In₂O₃ and Mg(OH)₂ were compared with our nearest ones. On the scale that we had fixed beforehand, from the highest peaks of ZnO and MgO, r²SCAN's with a whole hole were 1.0 eV off on average, or 30% of the peaks' spacing, which misses our bar of 15%. That matched different peaks of MgO, so after seeing the spectra we set the scale here on ZnO alone. On it the miss is 0.5 eV (15%) with a whole hole in either functional, which is no fresh test. Half a hole does as well on the oxides, but gives no separate first peak in the hydroxide. The heights weren't checked, and we found no measured spectrum of a film like these or of a defect.", "series": "O K edges: oxygen vacancies in amorphous In–Ga–Zn oxide (In:Ga:Zn = 5:1:6)", "cell": {"name": "cell 3, site 73", "atoms_with_no_defect": "In30 Ga6 Zn36 O90", "side_Å": 12.78, "film's_density_g/cm³": 6.14}, "charge": "0", "metals_about_the_vacant_site_in_the_perfect_film": "InGaZn", "atoms_within_4_Å_of_the_defect_or_described_below,_by_their_numbers_in_this_cell,_xyz_in_Å": "the vacant site: 0.00 0.00 0.00; Zn 60: 0.16 1.24 0.88; Ga 33: 1.49 -0.78 0.44; O 154: -0.44 -1.07 -1.95; O 111: -0.43 2.33 -0.90; In 22: -1.21 0.84 -2.28; O 94: 0.87 -2.59 0.71; O 125: -1.19 1.71 2.23; O 126: 1.78 2.29 1.10; O 149: -2.24 -2.14 0.39; O 101: 2.98 -0.89 -0.78; Zn 57: -0.78 -2.67 1.61; O 104: 0.82 1.02 -3.07; Zn 52: -1.84 -2.33 -1.56; O 153: 2.73 -0.45 1.90; In 3: 1.54 2.59 -1.68; In 26: -3.59 -0.61 0.85; Zn 55: 0.62 -3.58 -1.02; In 13: 1.15 -1.08 -3.50", "about_this_form": ["In r²SCAN this form's highest filled level lies over the conduction edge or within 0.3 eV of it, so in a larger cell the band may take its electrons.", "The perfect film here is a lower form of the cell, to which the search for this defect led."], "O": "atom 126", "is": "the most changed O within 4 Å", "neighbours_(and_how_many_O_each_metal_has)": "Zn at 1.94 Å (3 O), In at 2.09 Å (6 O), In at 2.16 Å (6 O)", "from_the_defect_Å": 3.1, "in_the_perfect_film": "Zn at 1.91 Å (4 O), In at 2.12 Å (6 O), In at 2.22 Å (6 O), In at 2.51 Å (6 O)", "moved_from_there_Å": 0.22, "initial-state_shift_in_r²SCAN_eV": -1.03, "of_which_the_change_from_the_perfect_film_eV": -0.55, "absorption_in_the_perfect_film": {"cross-section_in_Mb_at_every_0.5_eV_from_528_eV": {"r²SCAN, whole hole": "0.00 0.00 0.00 0.00 0.02 0.05 0.11 0.20 0.36 0.63 0.90 0.99 0.90 0.79 0.72 0.67 0.65 0.70 0.76 0.81 0.76 0.71 0.75 0.70 0.61 0.57 0.49 0.39 0.30 0.26 0.26 0.26 0.29 0.32 0.34 0.34 0.31 0.30 0.29 0.28 0.28", "r²SCAN, half a hole": "0.00 0.00 0.01 0.02 0.06 0.10 0.15 0.24 0.41 0.64 0.86 0.95 0.92 0.87 0.79 0.73 0.77 0.82 0.91 0.95 0.90 0.97 0.97 0.87 0.83 0.78 0.64 0.47 0.38 0.34 0.32 0.34 0.38 0.40 0.40 0.37 0.35 0.34 0.33 0.31 0.29", "LAK, whole hole": "0.00 0.00 0.00 0.01 0.02 0.06 0.12 0.21 0.36 0.63 0.88 0.97 0.90 0.80 0.72 0.65 0.61 0.66 0.72 0.78 0.73 0.68 0.73 0.68 0.59 0.55 0.47 0.37 0.29 0.26 0.25 0.26 0.29 0.32 0.33 0.34 0.31 0.29 0.28 0.28 0.27"}, "peaks_in_eV_(and_Mb)": {"r²SCAN, whole hole": "533.4 (0.99), 537.5 (0.82), 539.0 (0.75), 545.3 (0.34)", "r²SCAN, half a hole": "533.5 (0.95), 537.3 (0.95), 538.7 (0.99), 544.7 (0.41)", "LAK, whole hole": "533.4 (0.97), 537.6 (0.78), 539.0 (0.73), 545.3 (0.34)"}, "edge_eV": {"r²SCAN, whole hole": 531.69, "r²SCAN, half a hole": 531.55, "LAK, whole hole": 531.67}, "mean_energy_eV": {"r²SCAN, whole hole": 538.13, "r²SCAN, half a hole": 538.3, "LAK, whole hole": 538.11}}, "absorption_with_the_defect": {"cross-section_in_Mb_at_every_0.5_eV_from_528_eV": {"r²SCAN, whole hole": "0.00 0.00 0.02 0.04 0.07 0.10 0.16 0.27 0.45 0.66 0.73 0.65 0.59 0.65 0.67 0.65 0.76 0.85 0.80 0.78 0.85 0.83 0.74 0.71 0.64 0.52 0.41 0.32 0.27 0.29 0.34 0.35 0.35 0.35 0.33 0.30 0.31 0.32 0.32 0.29 0.28", "r²SCAN, half a hole": "0.01 0.03 0.07 0.09 0.11 0.14 0.22 0.35 0.53 0.66 0.69 0.65 0.67 0.69 0.65 0.72 0.86 0.89 0.86 0.94 1.05 1.02 0.98 0.95 0.85 0.70 0.51 0.38 0.37 0.40 0.42 0.42 0.44 0.41 0.36 0.35 0.37 0.37 0.34 0.31 0.31", "LAK, whole hole": "0.00 0.00 0.02 0.04 0.07 0.10 0.17 0.27 0.46 0.65 0.70 0.64 0.60 0.65 0.64 0.64 0.76 0.83 0.77 0.76 0.82 0.80 0.71 0.68 0.61 0.50 0.39 0.30 0.27 0.29 0.33 0.33 0.34 0.35 0.33 0.30 0.30 0.32 0.31 0.29 0.28"}, "peaks_in_eV_(and_Mb)": {"r²SCAN, whole hole": "532.9 (0.73), 534.8 (0.67), 536.5 (0.85), 538.2 (0.85), 544.4 (0.36)", "r²SCAN, half a hole": "532.8 (0.70), 534.3 (0.70), 538.1 (1.05), 544.0 (0.44)", "LAK, whole hole": "532.9 (0.70), 534.7 (0.66), 536.4 (0.84), 538.2 (0.83), 544.4 (0.35)"}, "edge_eV": {"r²SCAN, whole hole": 531.43, "r²SCAN, half a hole": 531.15, "LAK, whole hole": 531.42}, "mean_energy_eV": {"r²SCAN, whole hole": 538.26, "r²SCAN, half a hole": 538.34, "LAK, whole hole": 538.23}}, "change_from_the_perfect_film_eV": {"edge": {"r²SCAN, whole hole": -0.26, "r²SCAN, half a hole": -0.4, "LAK, whole hole": -0.26}, "mean energy": {"r²SCAN, whole hole": 0.13, "r²SCAN, half a hole": 0.04, "LAK, whole hole": 0.12}}, "run_times": ["r²SCAN ground state, with core levels and field gradients, in VASP, 2 runs (161 to 162 atoms): 526 to 805 s each on 16 vCPUs (AMD EPYC, Intel Xeon).", "r²SCAN single point with a core hole, and its absorption at that density, in VASP, 2 runs (161 to 162 atoms): 2,216 to 2,640 s each on 16 vCPUs (AMD EPYC).", "r²SCAN single point with half a core hole, and its absorption at that density, in VASP, 2 runs (161 to 162 atoms): 2,221 to 2,246 s each on 16 vCPUs (AMD EPYC, Intel Xeon).", "LAK single point with a core hole, and its absorption at that density, in VASP, 2 runs (161 to 162 atoms): 1,709 to 2,135 s each on 16 vCPUs (AMD EPYC, Intel Xeon).", "LAK ground state, with core levels and field gradients, in VASP, 2 runs (161 to 162 atoms): 717 to 757 s each on 16 vCPUs (AMD EPYC)."]}